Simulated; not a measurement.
{"formula": "Cs2IBr", "space_group": "R-3m", "property": "relaxed structure and formation energy", "method": {"name": "r²SCAN+rVV10", "program": "dft"}, "notes": ["A learned potential took the relaxation's first steps, and DFT finished it. No distortion of lower symmetry was looked for, except any that an order of spins or orbitals brings, so the crystal may be unstable against one.", "The values with spin–orbit coupling rest on a further run, with no atom moved. All the others leave it out.", "The hull is built from a list of measured and predicted phases of these elements, in the same method. Most of those were relaxed by a learned potential and then loosely by DFT, which in a few left the potential's cell as it was.", "The formation energy is relative to bcc Cs, solid I₂ and solid Br₂.", "Our list of phases has no other structure of this formula, so none was compared.", "The gap of a halide in r²SCAN+rVV10 is typically 25 to 35% too narrow, by our tests.", "With spin–orbit coupling a gap in r²SCAN+rVV10 is usually too narrow, so it needn't be nearer the real one than the gap without."], "values": {"formation_energy_eV_per_atom": -1.886, "energy_above_hull_meV_per_atom": 45, "cohesive_energy_eV_per_atom": 3.01, "band_gap_eV": 4.43, "gap_is_direct": true, "least_direct_gap_eV": 4.43, "density_g_per_cm3": 3.81, "volume_Å3_per_atom": 51.54, "magnetic_order": "none", "formation_energy_with_spin_orbit_eV_per_atom": -1.879, "band_gap_with_spin_orbit_eV": 4.13, "least_direct_gap_with_spin_orbit_eV": 4.13, "dimensions_of_bonding": 3, "is_polar": false, "nearest_neighbours_Å": {"Cs–Br": 3.63, "Cs–I": 3.81}, "neighbours": {"Cs": "3 Br at 3.63 Å and 3 I at 3.81 Å [CsBr₃I₃ octahedron]", "I": "6 Cs at 3.81 Å", "Br": "6 Cs at 3.63 Å"}, "lowest_mixture_of_other_formulas": [{"formula": "CsBr", "space_group": "Pm-3m", "share_of_atoms": 0.5, "formation_energy_eV_per_atom": -2.06, "structure_is_from": "the Materials Project"}, {"formula": "CsI", "space_group": "Pm-3m", "share_of_atoms": 0.5, "formation_energy_eV_per_atom": -1.802, "structure_is_from": "the Materials Project"}], "energy_above_that_mixture_meV_per_atom": 45}, "structure": {"cell": {"a": 5.262, "c": 25.794}, "sites": [["Cs", "6c", 0, 0, 0.244], ["I", "3a", 0, 0, 0], ["Br", "3b", 0, 0, 0.5]], "relaxed_in": "r²SCAN+rVV10", "before_relaxation": {"source": "a calculated one from the Alexandria database", "space_group": "R-3m", "cell": {"a": 5.33, "c": 26.845}, "sites": [["Cs", "6c", 0, 0, 0.2443], ["I", "3a", 0, 0, 0], ["Br", "3b", 0, 0, 0.5]]}}, "notes_on_the_results": {"notes": ["The relaxed crystal is itself among the listed phases, one from Alexandria.", "No moments survive from a start with parallel spins.", "The band gap is direct, at Γ."], "on_the_method": {"known_error": "On compounds with a large volume per atom in our tests, it missed measured formation enthalpies by 0.06 eV per atom and volumes by 1.7% on average. Its competing phases and elements may have used any of our builds. Put on one zero, their energies agreed within 0.13 meV per atom in nine of ten, but about one magnetic run in fifty ended in another state."}}, "run_times": {"relaxation_and_ground_state": ["The learned potential PET-MAD, first guess at the structure, which DFT may not use (4 atoms): 19 s on 4 vCPUs (AMD EPYC).", "r²SCAN+rVV10 single point, 2 runs (4 atoms): 8 s (32 k-points) and 11 s (49 k-points, spin-polarised) on 4 vCPUs (Intel Xeon).", "r²SCAN+rVV10 relaxation, 2 runs (4 atoms): 17 s (196 k-points, 2 steps) and 19 s (49 k-points, 7 steps) on 4 vCPUs (Intel Xeon).", "r²SCAN+rVV10 single point with band energies, 2 runs (4 atoms, 49 k-points): 7 s (bands at 3 k-points) and 9 s (bands at 35 k-points) on 4 vCPUs (Intel Xeon).", "r²SCAN+rVV10+SOC single point with band energies (4 atoms, 32 k-points, bands at 7 k-points): 17 s on 4 vCPUs (Intel Xeon).", "r²SCAN+rVV10+SOC single point with band energies (4 atoms, 32 k-points, with a search for the band edges over many further k-points): 13 s on 16 vCPUs (Intel Xeon).", "Together these used 11 vCPU-minutes."]}}